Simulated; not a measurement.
{"fragment": "Al(CH3)2Cp", "formula": "AlC7H11", "abbreviations": {"Cp": "cyclopentadienyl, C5H5"}, "face": "IrAl(110)", "about": "Part of a network of reactions for the thermal atomic layer deposition of IrAl on itself. The slab was cut from the crystal at rev-vdW-DF2's lattice (a = 3.006 Å), and is 6.5 Å thick, with its lowest 50% of atoms held and Al and Ir outermost. In rev-vdW-DF2 it had the lowest surface energy, by only 1 to 3%, of 8 endings of 5 low-index faces that aren't polar, each in its smallest cell, at chemical potentials midway between those of the film's equilibria with its two neighbouring solids. In rev-vdW-DF2's tests of this slab with Cl, CO and an adatom, a finer k-mesh than the energies' moved an energy of adsorption by up to 0.04 eV (2.2%), a wider cell (where the site was the same) by 0.02 eV (1.0%), and more held layers by 0.08 eV (4.1%), where the percentages are of those energies' mean size.", "method": "Plane-wave PAW DFT. rev-vdW-DF2 made the structures and vibrations, from starts that learned potentials proposed, and r²SCAN+rVV10, optB88-vdW and RPBE are single points on those structures. optB88-vdW is close kin to rev-vdW-DF2, so their agreement shows little, and RPBE has no dispersion, so it binds large fragments too weakly. A star marks what is adsorbed. Each fragment is alone in its cell on a clean face, where a film that grows is crowded and rough. Energies are electronic, with no zero-point energy unless they say so. The slab is Al32Ir32, with its lowest 32 atoms held, in a cell of 1.02 nm² by 25 Å, with a dipole correction. Its k-mesh is 2×2 shifted for structures and 3×3 for energies, which are extrapolated from a Gaussian smearing of 0.2 eV. Each energy had a search for lower electronic states. rev-vdW-DF2's also tested for a magnet, and the other methods have spin only where it found one. Free molecules and solids were relaxed in rev-vdW-DF2 too, in cells and meshes of their own, and each method has one cutoff for them and the slab. Atoms count as bonded within 1.22 times the sum of their covalent radii plus 0.1 Å, and hollows of different stacking aren't told apart. Wavenumbers are with the slab held still, so by the reduced mass the stretch of a bond to one of its atoms is too low, by up to about half where that atom is much the lighter.", "search": "The learned potential PET-MAD relaxed 112 starts, which were made by docking it at random sites. It then tried 96 changes to the lowest. Another learned potential relaxed 144 more starts. DFT relaxed 2 of the proposed structures.", "known_errors": ["Against 9 binding energies of H, O and small molecules on Ru, Rh and Ir, derived from measurements, the mean absolute error was 0.33 eV (29% of the mean size) in rev-vdW-DF2, 0.49 (43%) in r²SCAN+rVV10, 0.33 (29%) in optB88-vdW and 0.29 (25%) in RPBE. In rev-vdW-DF2, all of them were too strong. RPBE's error is mostly that of NH₃ and two alkanes, which it binds too weakly or not at all. In rev-vdW-DF2, 7 differences between them of over 0.2 eV (0.61 on average) were 25% off, and 100% had the right sign. So rev-vdW-DF2 missed our pass mark (0.2 eV and 25%, with differences under 50% off and 85% right in sign). Trends between faces are barely tested. No measured case had a halogen, a precursor or a large ligand, or was on Mo or a compound.", "In all 26 whole reactions that were checked against tabulated enthalpies (of metal halides, carbonyls and RuO₄), all four methods put the way from the gaseous precursor to the film too far uphill, by a mean 1.6 to 1.9 eV a molecule (47% to 57% of the mean size). Their spread doesn't show this error, and how it's shared among the steps is unknown.", "A random 75 early fragments were searched again, about three times as hard and from another seed. In rev-vdW-DF2 that found a state over 0.1 eV lower (3% of a mean formation energy) in 6 of them, by at most 0.8 eV. The larger ones among them had had about 50 to 65 starts on PET-MAD, where later ones have 112."], "first_starts_that_became_something_else_on_PET-MAD": {"Al(CH3)2* + (Cp)*": 15, "Al(CH3)(Cp)* + CH3*": 5, "Al(cyclo[CH2CHCHCHCHCH])* + CH4*": 1, "Al(cyclo[CH2CHCHCHCHCH])(CH3)* + H*": 1, "others": 1}, "adsorption_energy_eV": {"reaction": "Al(CH3)2Cp(g) → Al(CH3)2(Cp)*", "rev-vdW-DF2": -3.07, "r²SCAN+rVV10": -3.63, "optB88-vdW": -2.75, "RPBE": -1.2, "range": "2.43 eV, 91% of their mean size (0.88 eV without RPBE)", "signs": "agree"}, "formation_energy_eV": {"reaction": "Al(solid) + 7 CH4(g) → Al(CH3)2(Cp)* + 8.5 H2(g)", "rev-vdW-DF2": 3.97, "r²SCAN+rVV10": 4.26, "optB88-vdW": 4.09, "RPBE": 6.62, "range": "2.65 eV, 56% of their mean size (0.29 eV without RPBE)", "signs": "agree"}, "desorption": {"about": "Whole, by detailed balance with an ideal gas, assuming that every collision sticks with no barrier, on 15 sites a nm². It may react sooner. The adsorbate's atoms vibrate harmonically on a rigid slab, with imaginary modes and those under 50 cm⁻¹ raised to that, which understates the entropy of what is loosely bound.", "°C": [200, 300, 400], "rev-vdW-DF2_zero_point_change_on_adsorbing_eV": 0.04, "free_energy_of_adsorption_at_10_Pa_eV": {"rev-vdW-DF2": [-1.41, -1.06, -0.72], "r²SCAN+rVV10": [-1.97, -1.62, -1.28], "optB88-vdW": [-1.09, -0.75, -0.41], "RPBE": [0.47, 0.81, 1.15]}, "log10_rate_constant_per_s": {"rev-vdW-DF2": [-11.1, -5.5, -1.6], "r²SCAN+rVV10": [-17.1, -10.4, -5.8], "optB88-vdW": [-7.8, -2.7, 0.7], "RPBE": [8.8, 11.0, 12.4], "range": [25.9, 21.4, 18.2], "range_without_RPBE": [9.3, 7.7, 6.5]}}, "in_rev-vdW-DF2": {"bonded": "Al to 1 Al and 2 Ir; C to 1 Ir (×5); C to 1 Al", "bonds_to_the_slab_Å": {"Al1–Ir(s)": [2.48, 2.68], "Al1–Al(s)": [2.6], "C6–Ir(s)": [2.22], "C10–Ir(s)": [2.22], "C12–Ir(s)": [2.22], "C14–Al(s)": [2.35], "C16–Ir(s)": [2.21], "C18–Ir(s)": [2.22]}, "own_bonds_Å": {"Al1–C2": 1.97, "Al1–C6": 2.39, "C10–C12": 1.45, "Al1–C14": 2.16, "C12–C14": 1.52, "C14–C16": 1.52, "C10–C18": 1.5, "C16–C18": 1.45}, "bader_charge_e": 0.03, "bader_charges_e": {"Al1": 2.17, "C2": -0.69, "C6": -0.34, "C10": -0.16, "C12": -0.13, "C14": -0.68, "C16": -0.13, "C18": -0.16}, "work_function_eV": {"clean": 5.22, "with_it": 4.26}, "d_band_centre_of_the_bonded_atoms_when_clean_eV": -1.69, "largest_move_of_a_slab_atom_Å": 0.22, "wavenumbers_cm-1": "77 104 132 139 146 162 172 235 245 252 261 277 317 389 399 408 544 584 627 652 666 710 738 751 763 855 857 872 914 929 959 965 998 1033 1036 1152 1176 1215 1218 1249 1299 1321 1391 1397 1406 1445 2841 2865 2917 2925 2991 2994 2998 3047 3050 3058 3067", "poses_and_their_eV_above_it_on_the_structures_mesh": [["Al to 1 Al and 2 Ir; C to 1 Ir (×5); C to 1 Al", 0.0], ["Al to 1 Al and 1 Ir; C to 1 Ir (×4); C to 1 Al", 0.44]], "structure_Å": "Al1 0.00 0.00 1.88; C2 -1.01 0.03 3.57; H3 -1.88 0.69 3.49; H4 -0.41 0.35 4.44; H5 -1.39 -0.98 3.78; C6 0.94 2.18 2.13; H7 0.03 2.53 2.64; H8 1.43 1.43 2.79; H9 1.66 3.02 2.16; C10 4.19 -1.71 1.91; H11 5.16 -1.71 2.41; C12 3.29 -0.57 1.95; H13 3.61 0.36 2.43; C14 1.86 -1.05 2.20; H15 1.65 -0.90 3.28; C16 1.95 -2.55 1.96; H17 1.21 -3.20 2.43; C18 3.34 -2.96 1.91; H19 3.71 -3.87 2.39; Al(s) 1.51 -0.75 -0.10; Ir(s) 0.67 1.76 -0.03; Ir(s) -1.09 -0.77 -0.22; Ir(s) 4.10 -0.79 -0.10; Ir(s) 2.43 -3.18 -0.11"}, "notes_on_the_results": {"doubts": ["It has a ring that lies on the slab, and holds its Al by only one carbon, so it's well on the way to splitting."]}, "run_times": ["a search for a fragment's poses with the learned potential PET-MAD (83 atoms): 988 s on 16 vCPUs (AMD EPYC).", "relaxations with a learned potential, and not DFT (83 atoms): 32 s on one shared H100.", "rev-vdW-DF2 relaxation of a slab, 3 runs (64 to 83 atoms): 18 to 98 s each on 16 vCPUs (AMD EPYC).", "rev-vdW-DF2 single point on a slab, with a search for lower electronic states, 3 runs (64 to 83 atoms): 13 to 168 s each on 16 vCPUs (AMD EPYC).", "r²SCAN+rVV10 single point on a slab, with a search for lower electronic states, 2 runs (64 to 83 atoms): 79 to 274 s each on 16 vCPUs (AMD EPYC, Intel Xeon).", "optB88-vdW single point on a slab, with a search for lower electronic states, 2 runs (64 to 83 atoms): 30 to 78 s each on 16 vCPUs (AMD EPYC, Intel Xeon).", "RPBE single point on a slab, with a search for lower electronic states, 2 runs (64 to 83 atoms): 19 to 51 s each on 16 vCPUs (AMD EPYC, Intel Xeon).", "rev-vdW-DF2 force constants of an adsorbate by finite differences in the DFT code, 4 runs (83 atoms): 244 to 626 s each on 16 vCPUs (AMD EPYC, Intel Xeon)."]}